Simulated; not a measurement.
{"formula": "HgCr2S4", "space_group": "Fd-3m", "property": "the optical frequencies, with the atoms that move in each", "method": {"name": "lattice dynamics at Γ, starting from the crystal as relaxed in vdW-DF-cx", "program": "VASP 6.6.1", "run_in": "vdW-DF-cx", "as_run": ["VASP calculated the vibrations at Γ from displacements in vdW-DF-cx, for the relaxed crystal, in its magnetic order."], "in_general": "The harmonic frequencies at the zone centre of the primitive cell are calculated in the ground state's own method and magnetic order, for a metal or an insulator. They leave out the longitudinal shift, anharmonicity and the rest of the zone, so they can't show that a crystal is stable. Against 15 or more crystals' measurements, r²SCAN's and HSE06's highest frequency was typically 2 or 3% off, more if soft. Our DFT code gives the force constants, or VASP the forces on displaced atoms, from which our own scripts take them. The scripts impose the crystal's symmetry and the acoustic sum rule, and find the modes.", "caveats": ["The ground state's runs didn't search the filling of the open d or f shell, so a state of lower energy, perhaps with a gap, may have been missed."]}, "notes": ["VASP calculated the vibrations at Γ from displacements in vdW-DF-cx, for the relaxed crystal, in its magnetic order."], "values": {"lowest_optical_vibration_at_Γ_in_cm⁻¹": 64, "highest_vibration_at_Γ_without_the_longitudinal_shift_in_cm⁻¹": 376}, "structure": {"origin_choice": 2, "cell": {"a": 10.211}, "sites": [["Hg", "8a", 0.125, 0.125, 0.125], ["Cr", "16d", 0.5, 0.5, 0.5], ["S", "32e", 0.2664, 0.2664, 0.2664]], "relaxed_in": "vdW-DF-cx", "starting_structure": "a calculated one from the Materials Project"}, "notes_on_the_results": {"notes": ["Optical vibrations at Γ in cm⁻¹, each with the element that has the largest share of its kinetic energy: 64 (×3, 97% Hg), 72 (×3, 46% Hg), 122 (×3, 55% Cr), 197 (×2, 73% Cr), 229 (×3, 64% Cr), 233 (×3, 100% S), 250 (×2, 100% S), 264 (×3, 99% S), 295 (×3, 55% S), 295 (×2, 73% S), 299 (83% Cr), 319 (×3, 53% Cr), 330 (×3, 98% S), 353 (×3, 66% S), 372 (83% S), 376 (100% S).", "Each element's frequency in cm⁻¹, if one of its atoms moved in every primitive cell, all in step, with the other atoms held, as a root mean square over sites and directions: Hg 83, Cr 247 and S 277. The root mean square of all the frequencies at Γ, with the three acoustic ones as zero, is 250 cm⁻¹."]}, "run_times": {"this_calculation": ["VASP, vdW-DF-cx forces in one displaced cell for Γ phonons, 4 runs (14 atoms, 7×7×7 k-mesh, spin-polarised): 14 to 25 min each on 16 vCPUs (AMD EPYC), summing to 88 min."]}}